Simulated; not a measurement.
{"formula": "K2ZnCr2O8·2H2O", "space_group": "C2/c", "property": "orbital make-up of the electronic states", "method": {"name": "r²SCAN, with Löwdin's projections of the states", "program": "our DFT code", "known_error": "In our tests on 61 crystals, our DFT code and VASP agreed within 0.05 eV on a centre and 1 point on a share nine times in ten, but another choice of orbitals often changes a share by 10 to 60% of itself, and typically moves a centre by 0.1 eV, or by 0.3 for an early metal's d and 0.7 for a metal's p."}, "notes": ["Our DFT code projects the states on free atoms' orbitals, made orthogonal by Löwdin's method, and our own script averages over energy, so counts and shares are approximate.", "A shell's centre is the mean energy of the middle 80% of its filled states, over all its element's atoms, and its marks are the means around their 10% and 90% points. Its count includes its share of the bonds, so a formally empty shell has one too.", "What a shell has below the lowest energy that is counted, as in the 2s bands of N, O and F, is left out, so its count can be short.", "In our tests against measurement (in arXiv:1505.05245 and arXiv:2007.11150), r²SCAN put the d states of Zn and Cd 1.6 to 3.2 eV too high.", "Energies are from the valence-band top, and states are counted down to −12 eV, or −17 for K 3p and Zn 3d. A shell may have gaps between its marks, so its centre is a mean and needn't be a level. Weight in a distant band can pull a mark far out, and the centre too.", "The shares of the highest filled and the lowest empty state are means over any states that are degenerate with them. Those within 0.3 eV can differ, since a flatter band nearby can outweigh that state.", "The rest of the states lies in shells that aren't named, such as most elements' outer s, or in no orbital, as between the atoms. Most metals' empty p shells aren't projected on, so their neighbours' counts and shares take in part of that weight.", "The remaining notes are on the crystal's structure and ground state.", "In a chromate or an alkali metal's vanadate, the gap in r²SCAN can be too wide, as four were by 15 to 23% in our tests."], "structure": {"cell": {"a": 14.933, "b": 5.625, "c": 12.317, "beta": 116.87}, "sites": [["K", "8f", 0.1338, 0.1709, 0.0497], ["Zn", "4e", 0, 0.1486, 0.25], ["Cr", "8f", 0.1117, 0.3484, 0.7118], ["O", "8f", 0.0373, 0.4187, 0.1589], ["O", "8f", 0.0457, 0.0982, 0.6626], ["O", "8f", 0.1465, 0.1709, 0.3946], ["O", "8f", 0.1646, 0.3552, 0.86], ["O", "8f", 0.1973, 0.3623, 0.6645], ["H", "8f", 0.1545, 0.3432, 0.4065], ["H", "8f", 0.1979, 0.1312, 0.3685]], "relaxed_in": "r²SCAN", "starting_structure": "a calculated one from the Materials Project"}, "values": {"filled_shells": {"K 3p": {"electrons_per_atom": 6.0, "centre_eV": -10.74, "lower_mark_eV": -10.8, "upper_mark_eV": -10.7}, "Zn 3d": {"electrons_per_atom": 9.9, "centre_eV": -3.86, "lower_mark_eV": -4.9, "upper_mark_eV": -1.7}, "Cr 3d": {"electrons_per_atom": 3.9, "centre_eV": -3.46, "lower_mark_eV": -4.5, "upper_mark_eV": -2.7}, "O 2p": {"electrons_per_atom": 4.8, "centre_eV": -2.28, "lower_mark_eV": -5.4, "upper_mark_eV": -0.4}, "H 1s": {"electrons_per_atom": 0.3, "centre_eV": -6.86, "lower_mark_eV": -7.4, "upper_mark_eV": -4.2}}, "shares_within_0.3_eV_of_the_valence_band_top_percent": {"O 2p": 91, "Zn 3d": 7, "Cr 3d": 1, "the rest": 1}, "shares_within_0.3_eV_of_the_conduction_band_bottom_percent": {"Cr 3d": 54, "O 2p": 37, "H 1s": 1, "the rest": 8}, "shares_of_the_highest_filled_state_percent": {"O 2p": 89, "Zn 3d": 9, "Cr 3d": 1, "the rest": 1}, "shares_of_the_lowest_empty_state_percent": {"Cr 3d": 54, "O 2p": 32, "H 1s": 2, "the rest": 12}}, "ground_state": {"method": "r²SCAN", "program": "our DFT code", "energy_above_hull_meV_per_atom": 0, "magnetic_order": "none"}, "notes_on_the_results": {"notes": ["The highest energy at which K 3p holds most of the states is −10.64 eV, and the next band begins 3.20 eV above that."]}, "run_times": {"this_property": ["Our DFT code, r²SCAN single point with density of states (38 atoms, 5×5×5 k-mesh, 11×11×11 k-mesh for the density of states): 3.6 min on 16 vCPUs (AMD EPYC)."]}}